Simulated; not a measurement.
{"formula": "Sc8Ga2Al", "space_group": "Immm", "property": "altermagnetism and spin splitting", "method": {"name": "r²SCAN", "program": "dft", "known_error": "Its classing of a given order agreed with a second analysis for all 137 antiferromagnets in our tests, so it is as sure as the calculated order and structure."}, "notes": ["The remaining notes are on the crystal's structure and ground state.", "r²SCAN can give a metal moments that are too large, or that the real one lacks, and can choose the wrong order."], "structure": {"cell": {"a": 4.589, "b": 7.482, "c": 13.867}, "sites": [["Sc", "4g", 0, 0.2987, 0], ["Sc", "4i", 0, 0, 0.1488], ["Sc", "8l", 0, 0.2166, 0.3444], ["Ga", "4j", 0.5, 0, 0.3063], ["Al", "2b", 0, 0.5, 0.5]], "relaxed_in": "r²SCAN", "starting_structure": "a calculated one from the Alexandria database"}, "values": {"is_altermagnet": false, "largest_spin_moment_within_a_sphere_μB": 0.57}, "ground_state": {"method": "r²SCAN", "program": "dft", "energy_above_hull_meV_per_atom": 75, "magnetic_order": "antiferromagnetic"}, "notes_on_the_results": {"notes": ["In the calculated order, spins are parallel out to 4.59 Å, and opposed in all of the Sc2–Sc2 pairs at 5.21 Å and in none of the Sc1–Sc1 pairs at 5.49 Å. That leaves out the Sc atoms with smaller moments. An element's sites are numbered as they come in the structure. The real crystal's pattern can be another.", "It isn't an altermagnet, since a translation takes one spin's atoms to the other's, which makes the two spins' bands the same at every k-point. None of the orders that were searched is one."]}}